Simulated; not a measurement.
{"formula": "Nd2Te3", "space_group": "Pnma", "property": "relaxed structure and ground state", "method": {"name": "r²SCAN-L", "program": "VASP 6.6.1", "in_general": "The crystal is relaxed with density functional theory in VASP, a plane-wave PAW code, using r²SCAN-L, a meta-GGA functional that takes the density's Laplacian in place of the orbitals' kinetic energy, with spin. DFT starts from a learned potential's guess (PET-MAD or PET-OMat) where that lies near the starting structure, and from the starting structure too where the guess goes far. A few collinear magnetic orders are tried wherever a moment survives, and the relaxation keeps the starting symmetry unless such an order lowers it. All this is at 0 K, for perfectly ordered crystals, without zero-point energy, spin–orbit coupling, a Hubbard U or long-range dispersion forces. VASP gives the energies, forces and stresses, and our own optimiser moves the atoms and the cell, with the stress corrected for the finite cutoff. With moments it converges badly in VASP at these settings. In our tests on 16 small magnets a tenth of its runs failed, and only four crystals had a result after four or more hours on 16 CPUs. Four elements that it doesn't take here converged in it to energies that seem too low by over 0.1 eV per atom, and a compound could do the same.", "caveats": ["Holding 4f in the core can leave false steps in formation energy against La and Lu, which keep it in the valence. We haven't measured them in r²SCAN-L. A frozen 4f shell overstates the lanthanides' contraction. In our r²SCAN tests against measured cells, insulators' volumes were typically 2% too large with Pr or Nd and 1 to 2% too small with Dy to Tm, against 0.5% too large with Y, La or Lu.", "Spin–orbit coupling, which is left out, may narrow or close this gap. In our tests on 257 tellurides, pooled over methods from PBE and r²SCAN to hybrids and G₀W₀, it took 0.2 eV off the gap in the median, and up to 0.6.", "In our tests this functional took one or more elements, which it isn't run on, to energies that seem too low by over 0.1 eV per atom. A compound could do the same.", "Our PAW files hold the 4f electrons of Nd in the core, as those of a trivalent ion, so its 4f moments and levels are left out unless a method treats that shell by name."]}, "notes": ["Nd is calculated as trivalent, with its 4f electrons held in the core, so their moment and levels are left out.", "Holding 4f in the core can leave false steps in formation energy against La and Lu, which keep it in the valence. We haven't measured them in r²SCAN-L. A frozen 4f shell overstates the lanthanides' contraction. In our r²SCAN tests against measured cells, insulators' volumes were typically 2% too large with Pr or Nd and 1 to 2% too small with Dy to Tm, against 0.5% too large with Y, La or Lu."], "structure": {"cell": {"a": 12.339, "b": 4.432, "c": 12.08}, "sites": [["Nd", "4c", 0.0159, 0.25, 0.1877], ["Nd", "4c", 0.1956, 0.25, 0.499], ["Te", "4c", 0.1189, 0.25, 0.9437], ["Te", "4c", 0.2749, 0.25, 0.197], ["Te", "4c", 0.4568, 0.25, 0.8761]], "relaxed_in": "r²SCAN-L", "starting_structure": "a measured one from the Crystallography Open Database", "before_relaxation": {"space_group": "Pnma", "cell": {"a": 12.186, "b": 4.387, "c": 11.869}, "sites": [["Nd", "4c", 0.0153, 0.25, 0.1876], ["Nd", "4c", 0.196, 0.25, 0.4993], ["Te", "4c", 0.1196, 0.25, 0.9431], ["Te", "4c", 0.274, 0.25, 0.2], ["Te", "4c", 0.4562, 0.25, 0.8764]]}}, "values": {"volume_Å3_per_atom": 33.03, "density_g_per_cm3": 6.75, "formation_energy_eV_per_atom": -1.658, "band_gap_eV": 0.22, "least_direct_gap_eV": 0.22, "magnetic_order_without_4f_moments": "none"}, "measured": ["Measured at 153 K: a = 12.186 Å, b = 4.387 Å and c = 11.869 Å (Ijjaali and Ibers, Acta Crystallographica C, 2002; COD 2012921). The relaxed volume is 4.1% larger. In the measured cell, the relaxed fractional coordinates put every atom within 0.04 Å of its measured place."], "notes_on_the_results": {"notes": ["Relaxed Nd₂Te₃: space group Pnma, 20 atoms in the primitive cell, 33.03 Å³ per atom, 6.75 g/cm³", "Neighbours: Nd1 has 7 Te at 3.19 to 3.28 Å. Nd2 has 8 Te (7 at 3.26 to 3.31 and 1 at 3.78 Å). Te1 has 5 Nd (2 at 3.19, 1 at 3.21 and 2 at 3.26 Å). Te2 has 5 Nd (1 at 3.20, 3 at 3.28 and 1 at 3.78 Å). Te3 has 5 Nd (2 at 3.19, 2 at 3.26 and 1 at 3.31 Å).", "Formation energy: −1.658 eV per atom, from double hcp Nd (space group P6_3/mmc) and trigonal Te (space group P3_121).", "Magnetism: no moments survive from a start with parallel spins. Nd's 4f moment is left out, since its 4f electrons are held in the core.", "Band gap (r²SCAN-L): 0.22 eV, direct, at Γ. Spin–orbit coupling, which is left out, may narrow or close this gap. In our tests on 257 tellurides, pooled over methods from PBE and r²SCAN to hybrids and G₀W₀, it took 0.2 eV off the gap in the median, and up to 0.6."]}, "run_times": {"this_calculation": ["The learned potential PET-OMat, first guess at the structure, which DFT may not use (20 atoms): 19 s on 4 vCPUs (Intel Xeon).", "VASP, r²SCAN-L single point (20 atoms, 12 k-points, spin-polarised, light settings): 9.8 min on 4 vCPUs (Intel Xeon).", "VASP, r²SCAN-L single point (20 atoms, 32 k-points): 5.7 min on 16 vCPUs (Intel Xeon).", "The learned potential PET-OMat, finite-difference Hessian to precondition DFT's relaxation (20 atoms): 12 s on 4 vCPUs (Intel Xeon).", "VASP, r²SCAN-L relaxation (20 atoms, 20 k-points, 4 steps): 11 min on 16 vCPUs (Intel Xeon).", "VASP, r²SCAN-L single point with band energies (20 atoms, 32 k-points, bands at 52 k-points): 14 min on 16 vCPUs (Intel Xeon).", "Together these used 8.7 vCPU-hours."]}}